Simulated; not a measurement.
{"formula": "Ba3Cu2As4", "space_group": "C2/m", "property": "orbital make-up of the electronic states", "method": {"name": "r²SCAN+rVV10, with Löwdin's projections of the states", "program": "our DFT code", "known_error": "In our tests on 61 crystals, our DFT code and VASP agreed within 0.05 eV on a centre and 1 point on a share nine times in ten, but another choice of orbitals often changes a share by 10 to 60% of itself, and typically moves a centre by 0.1 eV, or by 0.3 for an early metal's d and 0.7 for a metal's p."}, "notes": ["Our DFT code projects the states on free atoms' orbitals, made orthogonal by Löwdin's method, and our own script averages over energy, so counts and shares are approximate.", "A shell's centre is the mean energy of the middle 80% of its filled states, over all its element's atoms, and its marks are the means around their 10% and 90% points. Its count includes its share of the bonds, so a formally empty shell has one too.", "Energies are from the Fermi level, and states are counted down to −12 eV, or −17 for Ba 5p, As 4s and As 4p. A shell may have gaps between its marks, so its centre is a mean and needn't be a level. Weight in a distant band can pull a mark far out, and the centre too.", "Densities of states are of both spins, and are converged to about 5%, except beside narrow peaks and in dips. Those at the Fermi level are averaged over about 0.1 eV, so beside a steep edge they take in its tail.", "The rest of the states lies in shells that aren't named, such as most elements' outer s, or in no orbital, as between the atoms. Most metals' empty p shells aren't projected on, so their neighbours' counts and shares take in part of that weight.", "The empty d shell of Ba is projected on for the shares, and not for the counts.", "The d shell of Ba is wide enough to take in part of the neighbours' states, so its weight at the Fermi level can be too high.", "These states are calculated without spin–orbit coupling, which would split Ba 5p."], "caution": "The crystal's structure or ground state is in some doubt; see the notes after the results.", "values": {"filled_shells": {"Ba 5p": {"electrons_per_atom": 6.0, "centre_eV": -13.69, "lower_mark_eV": -14.1, "upper_mark_eV": -12.8}, "Cu 3d": {"electrons_per_atom": 9.8, "centre_eV": -3.2, "lower_mark_eV": -4.0, "upper_mark_eV": -2.1}, "As 4s": {"electrons_per_atom": 1.8, "centre_eV": -10.75, "lower_mark_eV": -13.2, "upper_mark_eV": -6.9}, "As 4p": {"electrons_per_atom": 4.3, "centre_eV": -2.73, "lower_mark_eV": -5.9, "upper_mark_eV": -0.9}}, "states_at_the_fermi_level_per_eV_per_atom": 0.041, "mean_states_per_eV_per_atom_in_ranges_from_the_fermi_level": {"−1.5 to 0 eV": 0.53, "−0.3 to 0 eV": 0.061, "0 to 0.3 eV": 0.13, "0 to 1.5 eV": 0.33}, "shares_at_the_fermi_level_percent": {"As 4p": 64, "Ba 5d": 18, "Cu 3d": 11, "As 4s": 2, "the rest": 5}, "states_at_the_fermi_level_per_eV_per_atom_of_its_element": {"Ba 5d": 0.022, "Cu 3d": 0.019, "As 4s": 0.002, "As 4p": 0.059}}, "structure": {"cell": {"a": 12.22, "b": 4.283, "c": 9.177, "beta": 100.45}, "sites": [["Ba", "2a", 0, 0, 0], ["Ba", "4i", 0.3614, 0, 0.3449], ["Cu", "4i", 0.3683, 0, 0.729], ["As", "4i", 0.0895, 0, 0.3575], ["As", "4i", 0.277, 0, 0.9374]], "relaxed_in": "r²SCAN+rVV10", "starting_structure": "a calculated one from the Alexandria database"}, "ground_state": {"method": "r²SCAN+rVV10", "program": "our DFT code", "energy_above_hull_meV_per_atom": 14, "magnetic_order": "none"}, "notes_on_the_results": {"notes": ["Within 1.5 eV of the Fermi level the density of states, per eV and atom and averaged over about 0.1 eV, is highest (0.97) at −1.30 eV. Within 1.5 eV of the Fermi level it is lowest (0.030) at −0.05 eV.", "The remaining notes are on the crystal's structure and ground state.", "The ground state's bands, in r²SCAN+rVV10, touch or overlap only slightly, and that functional can close a real gap."]}, "run_times": {"this_property": ["Our DFT code, r²SCAN+rVV10 single point with density of states, 2 runs (9 atoms, 324 k-points, 2,048-point k-mesh for the density of states): 59 to 66 s each on 16 vCPUs (AMD EPYC).", "Of these, the runs added for the analysis of the shells (methods run: r²SCAN+rVV10) used 16 vCPU-minutes.", "Of these, the runs added for the analysis of the Fermi level (methods run: r²SCAN+rVV10) used 18 vCPU-minutes.", "A calculation may also rest on runs that weren't added for it."]}}